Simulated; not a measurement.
{"formula": "Y3Co8Ni", "space_group": "R-3m", "property": "relaxed structure and formation energy", "method": {"name": "r²SCAN", "program": "dft", "known_error": "On magnetic metals in our tests, it missed measured formation enthalpies by 0.08 eV per atom and volumes by 2% on average. Its competing phases and elements may have used any of our builds. Put on one zero, their energies agreed within 0.13 meV per atom in nine of ten, but about one magnetic run in fifty ended in another state."}, "notes": ["A learned potential took the relaxation's first steps, and DFT finished it. No distortion of lower symmetry was looked for, except any that an order of spins or orbitals brings, so the crystal may be unstable against one.", "The hull is built from a list of measured and predicted phases of these elements, in the same method. Most of those were relaxed by a learned potential and then loosely by DFT, which in a few left the potential's cell as it was.", "In our tests the cohesive energies of 22 transition metals missed by 0.4 eV per atom on average, and a compound carries its elements' errors in proportion.", "The states at the Fermi level are averaged over about 0.1 eV.", "A label such as Y1 counts that element's sites, in the structure's order.", "The formation energy is relative to hcp Y (ferromagnetic in r²SCAN, unlike the real metal; the moments lower that metal by about 40 meV per Y atom), ferromagnetic fcc Co (lower in r²SCAN than its usual form) and ferromagnetic fcc Ni.", "Our list of phases has no other structure of this formula, so none was compared.", "r²SCAN puts the magnetic metals Cr, Fe and Co too low in energy beside many of their compounds, so one that has been made can seem unstable, most of all where that element is among its competing phases. In our tests, the formation energies of CoSb, Co₂P, Zr₂Co, HfCo₂, FeGe, FeSi and Cr₃Si lay about 0.1 to 0.2 eV per atom above measured ones, but those of Pt's alloys with Cr or Fe (CrPt₃, FePt, FePt₃ and Fe₃Pt) lay about as far below.", "r²SCAN can give a metal moments that are too large, or that the real one lacks, and can choose the wrong order."], "caution": "Some of these results are doubtful; see the notes after them.", "values": {"formation_energy_eV_per_atom": -0.106, "energy_above_hull_meV_per_atom": 51, "cohesive_energy_eV_per_atom": 4.67, "band_gap_eV": 0.0, "states_at_fermi_level_per_eV_per_atom": 0.83, "unenhanced_sommerfeld_coefficient_mJ_per_K2_per_mol_of_atoms": 1.95, "density_g_per_cm3": 7.5, "volume_Å3_per_atom": 14.7, "magnetic_order": "ferromagnetic", "kind_of_order_is_decided_in_this_method": false, "net_moment_μB_per_formula_unit": 11.21, "dimensions_of_bonding": 3, "is_polar": false, "nearest_neighbours_Å": {"Co–Co": 2.32, "Co–Ni": 2.54, "Y–Co": 2.9}, "neighbours": {"Y1": "18 Co (6 at 2.90 and 12 at 3.16 Å) and 2 Y at 3.43 Å", "Y2": "9 Co (6 at 2.92 and 3 at 3.15 Å), 3 Ni at 2.96 Å and 4 Y (3 at 3.15 and 1 at 3.43 Å)", "Co1": "9 Co (3 at 2.32, 3 at 2.53 and 3 at 2.91 Å) and 3 Y at 2.90 Å", "Co2": "6 Co at 2.32 to 2.62 Å, 1 Ni at 2.54 Å and 5 Y (2 at 2.92, 1 at 3.15 and 2 at 3.16 Å) [icosahedron]", "Ni": "6 Co at 2.54 Å and 6 Y at 2.96 Å [icosahedron]"}, "lowest_mixture_of_other_formulas": [{"formula": "Y3Co8", "space_group": "Im-3m", "share_of_atoms": 0.728, "formation_energy_eV_per_atom": -0.14, "structure_is_by_analogy": true}, {"formula": "YCo11", "space_group": "I4_1/amd", "share_of_atoms": 0.15, "formation_energy_eV_per_atom": -0.06, "structure_is_from": "our own calculations"}, {"formula": "Y15Ni32", "space_group": "F-43m", "share_of_atoms": 0.122, "formation_energy_eV_per_atom": -0.371, "structure_is_from": "the Materials Project"}], "energy_above_that_mixture_meV_per_atom": 51}, "structure": {"cell": {"a": 5.005, "c": 24.398}, "sites": [["Y", "3a", 0, 0, 0], ["Y", "6c", 0, 0, 0.1407], ["Co", "6c", 0, 0, 0.3258], ["Co", "18h", 0.1587, 0.8413, 0.4127], ["Ni", "3b", 0, 0, 0.5]], "relaxed_in": "r²SCAN", "before_relaxation": {"source": "a calculated one from the Open Quantum Materials Database", "space_group": "R-3m", "cell": {"a": 4.937, "c": 24.531}, "sites": [["Y", "3a", 0, 0, 0], ["Y", "6c", 0, 0, 0.1391], ["Co", "6c", 0, 0, 0.3335], ["Co", "18h", 0.1665, 0.8335, 0.4133], ["Ni", "3b", 0, 0, 0.5]]}}, "notes_on_the_results": {"notes": ["The relaxed crystal is itself among the listed phases, one from OQMD.", "The magnetic order is undecided, since the lowest states are too close to rank with confidence."]}, "run_times": {"relaxation_and_ground_state": ["The learned potential PET-OMat, first guess at the structure, which DFT may not use (12 atoms): 13 s on 4 vCPUs (AMD EPYC).", "r²SCAN single point, 9 runs (12 atoms): from 13 s (64 k-points, spin-polarised) to 59 s (256 k-points, spin-polarised, light settings) on 4 vCPUs (AMD EPYC), summing to 4.7 min.", "r²SCAN single point, 25 runs (spin-polarised): from 16 s (12 atoms, 512 k-points) to 2.0 min (12 atoms, 256 k-points, light settings) on 16 vCPUs, summing to 18 min.", "r²SCAN relaxation, 4 runs (spin-polarised): from 31 s (12 atoms, 256 k-points, 10 steps) to 95 s (12 atoms, 256 k-points, 9 steps) on 16 vCPUs (AMD EPYC), summing to 3.4 min.", "r²SCAN single point, 3 runs (12 atoms, 256 k-points, spin-polarised, light settings): 3.8 to 6.0 min each on 16 vCPUs, summing to 16 min.", "r²SCAN single point with band energies (12 atoms, 512 k-points, bands at 150 k-points, spin-polarised): 24 s on 16 vCPUs (AMD EPYC).", "Together these used 10 vCPU-hours."]}}